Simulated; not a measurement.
{"formula": "MnS", "space_group": "Amm2", "property": "altermagnetism and spin splitting", "method": {"name": "r²SCAN", "program": "dft", "known_error": "Its classing of a given order agreed with a second analysis for all 137 antiferromagnets in our tests, so it is as sure as the calculated order and structure."}, "notes": ["The remaining notes are on the crystal's structure and ground state.", "The competing phase MnS in space group F-43m has its ions in tetrahedra, and isn't the usual form, which is rock salt.", "r²SCAN can choose the wrong magnetic order, or give one to a crystal that really has none."], "caution": "The crystal's structure or ground state is in some doubt; see the notes after the results.", "structure": {"cell": {"a": 3.599, "b": 11.066, "c": 6.375}, "sites": [["Mn", "2a", 0, 0, 0], ["Mn", "4e", 0.5, 0.2079, 0.1141], ["S", "2b", 0.5, 0, 0.2449], ["S", "4d", 0, 0.191, 0.8377]], "relaxed_in": "r²SCAN", "starting_structure": "a calculated one from the Alexandria database"}, "values": {"is_altermagnet": false, "largest_spin_moment_within_a_sphere_μB": 4.14}, "measured": ["Measured on MnS (α, Fm-3m): ordered moment 5 μB (for Mn, 4.2 K)."], "ground_state": {"method": "r²SCAN", "program": "dft", "energy_above_hull_meV_per_atom": 140, "magnetic_order": "antiferromagnetic"}, "notes_on_the_results": {"notes": ["In the calculated order, spins are opposed in all of the Mn1–Mn2 pairs at 3.01 Å and in all of the Mn2–Mn2 pairs at 3.32 Å. An element's sites are numbered as they come in the structure. The real crystal's pattern can be another.", "It isn't an altermagnet, since a translation takes one spin's atoms to the other's, which makes the two spins' bands the same at every k-point. None of the orders that were searched is one.", "The remaining notes are on the crystal's structure and ground state.", "The crystal lies 140 meV per atom above another structure of this formula, a measured one (COD 9008854) in space group F-43m.", "Another structure of this formula, a measured one (COD 9008675) in space group Fm-3m, lies 96 meV per atom below the crystal.", "In rougher runs, whose k-points may differ, another magnetic order lies only 0.7 meV per Mn above the one that is given, and has a gap in r²SCAN that is about 0.3 eV narrower.", "Without a U, the gap in r²SCAN of a compound with moments on an open d shell can be several times too narrow."]}}